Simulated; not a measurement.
{"formula": "AgCoS2", "space_group": "R3m", "property": "refractive index and optical absorption", "method": {"name": "r²SCAN by independent particles, moved to HSE06's gap, without excitons, local fields, phonons or spin–orbit coupling", "program": "dft"}, "notes": ["The onsets share the error of HSE06's gap. In our tests on eight compounds of Cr, Fe, Co or Ni without moments, HSE06's gap was always wider than the measured one, by 0.5 to 2.3 eV, about as much as it lay above plain r²SCAN's.", "Coordinates of k are in the reciprocal axes of the conventional cell.", "The remaining notes are on the crystal's structure and ground state.", "r²SCAN puts Cu's and Ag's filled d levels too high, so such a compound's gap is typically 0.6 to 1.1 eV too narrow, and can close."], "caution": "Some of these results are doubtful; see the notes after them.", "values": {"refractive_index_at_long_wavelengths": 3.37, "electronic_permittivity": 11.4, "refractive_index_at_589_nm": 4.78, "refractive_index_at_589_nm_by_polarisation": {"across c": 4.63, "along c": 5.06}, "birefringence_at_long_wavelengths": 0.034, "birefringence_at_589_nm": 0.431, "abbe_number": null, "onset_of_direct_absorption_at_1_per_μm_eV": 2.12, "onset_above_band_gap_eV": 0.7, "onset_of_direct_absorption_at_10_per_μm_eV": 2.16, "direct_absorption_at_589_nm_per_μm": 0, "efficiency_of_an_ideal_solar_cell_0.5_μm_thick_by_direct_absorption_percent": 12.1}, "structure": {"cell": {"a": 3.365, "c": 20.04}, "sites": [["Ag", "3a", 0, 0, 0], ["Co", "3a", 0, 0, 0.156], ["S", "3a", 0, 0, 0.4295], ["S", "3a", 0, 0, 0.8791]], "relaxed_in": "r²SCAN", "starting_structure": "a calculated one from the Alexandria database"}, "ground_state": {"method": "r²SCAN", "program": "dft", "energy_above_hull_meV_per_atom": 45, "magnetic_order": "none"}, "notes_on_the_results": {"notes": ["The shift to HSE06's gap, of 1.10 eV, is probably set by d or f levels. It would then be false for the other transitions, and this spectrum far from the real one.", "Every transition is moved up by 1.10 eV, which makes the least direct gap 2.12 eV, as in HSE06. The band gap in HSE06 is 1.42 eV, and without phonons nothing is absorbed between the two.", "The transition across r²SCAN's least direct gap, at a point near k = (0.21, 0.21, 0), is weak: its Kane energy 2|p|²/m is 0.97 eV, as a mean over polarisations (0.84 across c and 1.2 along c). No transition at that point up to 3.0 eV higher has a mean Kane energy of 1 eV. But absorption is strong just above that gap, so the transition across the least direct gap doesn't describe the edge.", "Up to 9 eV, the mean ε₂, smoothed by 0.1 eV, has peaks of 12 at 2.4 eV, 16 at 3.0 eV, 11 at 5.4 eV and 6.0 at 8.3 eV.", "The mean index doesn't rise from 656 nm to 486, where it is 4.07 and 3.96, so it has no Abbe number.", "Sunlight (AM1.5G) offers 32.1 mA/cm² above the band gap of 1.42 eV, of which a film 500 nm thick on a mirror, with no reflection at its front, absorbs 12.1 by direct transitions. With only the radiative loss of a perfect absorber with that gap, a film's efficiency would be 12.1%. With so indirect a gap a real film also absorbs with a phonon's help, as silicon does, and could be far more efficient. That is as uncertain as the absorption near the edge.", "The shift exceeds the gap that it corrects, so the strength of the absorption near the edge is uncertain.", "If this gap lies between the filled and the empty d levels of Co, HSE06 may overstate it, since in pyrite it sets such levels over 1 eV farther apart than GW does (Zhang and Jiang, 2021, Front. Chem. 9, 747972). The onsets would then be too high, and the index too low.", "The remaining notes are on the crystal's structure and ground state.", "The crystal lies 45 meV per atom above another structure of this formula, one from OQMD in space group R-3m."], "on_the_method": {"known_error": "In our test on pyrite, in which so large a shift was set by d levels, this method put the edge of absorption over 1 eV too high."}}, "run_times": {"this_property": ["HSE06 single point with band energies (4 atoms, 256 k-points, bands at 5 k-points): 18 s on 16 vCPUs (AMD EPYC).", "r²SCAN single point with independent-particle optics (4 atoms, 578 k-points, 289-point k-mesh for the optics, 44 bands, k·p interpolation between the k-points): 21 s on 4 vCPUs (AMD EPYC).", "r²SCAN single point with independent-particle optics (4 atoms, 578 k-points, 1 k-point for the optics, 12 empty bands): 12 s on 4 vCPUs (AMD EPYC).", "Together these used 7.0 vCPU-minutes."]}}